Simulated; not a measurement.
{"material": "amorphous Al₀.₈Zr₀.₂O₁.₆ on Si", "family": "amorphous insulators on silicon, germanium and other cubic channels", "design": {"channel": "Si", "host": "Al", "guest": "Zr", "share": 0.2, "nitrogen": 0}, "what": "one periodic stack of amorphous Al₀.₈Zr₀.₂O₁.₆ and Si(001), with two interfaces", "formula": "Al40Zr10O96Si88", "method": "A stack is periodic, with two abrupt interfaces on Si(001), and has no native oxide, interlayer, hydrogen or fixed charge. The insulator has just enough extra anions to take the electrons of the faces' cut bonds. The insulator was melted and quenched between the faces by the learned potential PET-MAD, with every mass set to 25 u, under restraints that keep the channel whole, its back bonds free of anions, the anions apart and the film unpolarised. Then r²SCAN relaxed it for up to about eight steps at one k-point, with the channel's inner planes held, and lined up the two sides by the potentials at their atoms. The insulator's edges are medians over 6 cells of the glass alone, which PET-MAD quenched and r²SCAN relaxed. They are from PBE0 with 1/ε∞ of exact exchange, in one snapshot of PET-MAD's zero-point and 300 K vibrations. The channel's edges are HSE06's at r²SCAN's lattice, with the valence edge raised as spin–orbit coupling raises r²SCAN's. The code is our DFT code, but for the channel's lattice and spin–orbit shift and the glass's ε∞, which are VASP's.", "check_against_measurements": {"summary": "This method failed its check, against internal photoemission from one group on 12 channels and photoemission from seven groups on silicon. Between channels, a change in the insulator's conduction edge over the channel's valence edge was 0.68 eV off (root mean square), where 0.5 was allowed and predicting no change gives 0.70. A change of insulator was 0.69 eV off for electrons, against 0.64, and 0.87 for holes, against 0.92. Without silica, both were about twice as far off as predicting no change. Against internal photoemission, the conduction edges of insulators other than silica lay 0.5 eV too low on silicon, on average, and 0.5 eV too high on germanium. Barriers for holes were 0.7 eV too high on average, and Al₂O₃'s and HfO₂'s on silicon 0.9 to 2.3 eV too high. Nine of the alloy channels weren't compared, SiGe among them. The channel's gap, which the barrier for electrons subtracts, is unchecked, as are the density, the permittivity and the bonds.", "properties": {}}, "caveats": ["The potential feels no long-range field, and it sets where the ions near the interface end up, and so the interface's dipole. Melting eight pairs again in r²SCAN moved their mean barriers by up to 0.7 eV, and the standard errors leave that out.", "A stack has a gap if r²SCAN gives it over 0.3 eV at its one k-point. The others are averaged in, and the mean is unsound if they are the majority.", "By our own rule, a cell is partly crystallised if its cations' strongest Bragg peak is over half a perfect crystal's. Glassy ones have 0.15 to 0.4 of it, and some lie between.", "The hybrid's gaps of these glasses can miss those of real films by about 2 eV either way. Silica's is 9.9 eV against a measured 8.9 (Afanas'ev and Stesmans, 2000)."], "why_null": "On silicon, melts by this potential put the conduction edges of Al₂O₃, AlN and ZrO₂ 0.9 to 1.7 eV below those from internal photoemission, so such melts' barriers are left null where the cations are mostly Al or mostly Zr.", "against_photoemission": "This very pair wasn't compared. In the check's Al₂O₃ on Si, the insulator's conduction edge over the channel's valence edge is 1.37 eV below the median of 4 series of measurements (whose values span 0.6 eV), and the barrier for holes is 1.87 eV above the median of 6 series of measurements (whose values span 1.0 eV). This design may miss by another amount.", "this_stack": {"electron_barrier_ev": null, "hole_barrier_ev": null, "r2scan_gap_at_one_k_point_ev": 0.708}, "mean_of_all_stacks": {"electron_barrier_ev": null, "hole_barrier_ev": null, "percent_with_a_gap": 100.0}, "partly_crystallised": false, "strongest_bragg_peak_of_the_cations": 0.226, "mean_atom_of_the_channel_faces": {"bonds_to_insulator_anions": 2.0, "bonds_to_insulator_cations": 0.0, "bonds_along_the_face": 0.0, "share_with_under_four_bonds": 0.0}, "largest_force_left_ev_angstrom": 0.09, "quench_ps": 13.8, "structure_from_learned_potential": {"lattice_angstrom": [[10.88, 0.0, 0.0], [0.0, 10.88, 0.0], [0.0, 0.0, 30.97]], "sites_fractional": [["Si", 0.969, 0.9841, 0.4415], ["Si", 0.2706, 0.269, 0.4394], ["Si", 0.9799, 0.4884, 0.4443], ["Si", 0.2709, 0.784, 0.4404], ["Si", 0.4927, 0.9792, 0.4317], ["Si", 0.7792, 0.272, 0.4435], ["Si", 0.4631, 0.4875, 0.4442], ["Si", 0.7721, 0.7696, 0.4382], ["Si", 0.1235, 0.3792, 0.3986], ["Si", 0.3797, 0.1308, 0.3947], ["Si", 0.1194, 0.8819, 0.398], ["Si", 0.3666, 0.6272, 0.3972], ["Si", 0.6246, 0.382, 0.4028], ["Si", 0.8737, 0.1295, 0.3959], ["Si", 0.6328, 0.8698, 0.3913], ["Si", 0.8792, 0.6256, 0.3963], ["Si", 0.0031, 0.2517, 0.3526], ["Si", 0.2492, 0.0033, 0.3525], ["Si", 0.0032, 0.7509, 0.3523], ["Si", 0.2462, 0.5008, 0.3523], ["Si", 0.5069, 0.2567, 0.353], ["Si", 0.7524, 0.004, 0.3505], ["Si", 0.4986, 0.7454, 0.3514], ["Si", 0.748, 0.5013, 0.3538], ["Si", 0.125, 0.125, 0.3074], ["Si", 0.375, 0.375, 0.3074], ["Si", 0.125, 0.625, 0.3074], ["Si", 0.375, 0.875, 0.3074], ["Si", 0.625, 0.125, 0.3074], ["Si", 0.875, 0.375, 0.3074], ["Si", 0.625, 0.625, 0.3074], ["Si", 0.875, 0.875, 0.3074], ["Si", 0.0, 0.0, 0.2635], ["Si", 0.25, 0.25, 0.2635], ["Si", 0.0, 0.5, 0.2635], ["Si", 0.25, 0.75, 0.2635], ["Si", 0.5, 0.0, 0.2635], ["Si", 0.75, 0.25, 0.2635], ["Si", 0.5, 0.5, 0.2635], ["Si", 0.75, 0.75, 0.2635], ["Si", 0.125, 0.375, 0.2196], ["Si", 0.375, 0.125, 0.2196], ["Si", 0.125, 0.875, 0.2196], ["Si", 0.375, 0.625, 0.2196], ["Si", 0.625, 0.375, 0.2196], ["Si", 0.875, 0.125, 0.2196], ["Si", 0.625, 0.875, 0.2196], ["Si", 0.875, 0.625, 0.2196], ["Si", 0.0, 0.25, 0.1756], ["Si", 0.25, 0.0, 0.1756], ["Si", 0.0, 0.75, 0.1756], ["Si", 0.25, 0.5, 0.1756], ["Si", 0.5, 0.25, 0.1756], ["Si", 0.75, 0.0, 0.1756], ["Si", 0.5, 0.75, 0.1756], ["Si", 0.75, 0.5, 0.1756], ["Si", 0.125, 0.125, 0.1317], ["Si", 0.375, 0.375, 0.1317], ["Si", 0.125, 0.625, 0.1317], ["Si", 0.375, 0.875, 0.1317], ["Si", 0.625, 0.125, 0.1317], ["Si", 0.875, 0.375, 0.1317], ["Si", 0.625, 0.625, 0.1317], ["Si", 0.875, 0.875, 0.1317], ["Si", 0.9996, 0.0022, 0.0877], ["Si", 0.2481, 0.2511, 0.0895], ["Si", 0.9989, 0.5037, 0.0884], ["Si", 0.2449, 0.7509, 0.0858], ["Si", 0.5011, 0.0029, 0.0874], ["Si", 0.7441, 0.2543, 0.085], ["Si", 0.4994, 0.5019, 0.0854], ["Si", 0.7471, 0.7501, 0.088], ["Si", 0.1229, 0.3741, 0.0468], ["Si", 0.3748, 0.1345, 0.0453], ["Si", 0.1206, 0.882, 0.0411], ["Si", 0.3677, 0.6214, 0.041], ["Si", 0.6266, 0.3879, 0.0368], ["Si", 0.8729, 0.1238, 0.0438], ["Si", 0.6249, 0.8748, 0.0434], ["Si", 0.8729, 0.6274, 0.0446], ["Si", 0.983, 0.2691, 0.0032], ["Si", 0.2764, 0.9892, 0.0017], ["Si", 0.9706, 0.7724, 0.001], ["Si", 0.2525, 0.4759, 0.9985], ["Si", 0.4697, 0.2793, 0.9997], ["Si", 0.7676, 0.9805, 0.9999], ["Si", 0.4777, 0.7705, 0.001], ["Si", 0.7878, 0.4914, 0.9919], ["O", 0.6457, 0.8379, 0.5532], ["Al", 0.0032, 0.5832, 0.5434], ["Al", 0.2925, 0.4214, 0.8047], ["O", 0.3574, 0.458, 0.7524], ["Al", 0.4208, 0.3589, 0.617], ["O", 0.0241, 0.5198, 0.6936], ["O", 0.2243, 0.3039, 0.888], ["O", 0.8197, 0.9023, 0.8618], ["O", 0.976, 0.3744, 0.8082], ["O", 0.1365, 0.3517, 0.6498], ["O", 0.0627, 0.9332, 0.8557], ["O", 0.3776, 0.4541, 0.6616], ["O", 0.5051, 0.2289, 0.9516], ["Zr", 0.5506, 0.8324, 0.7671], ["Al", 0.8752, 0.5305, 0.8961], ["O", 0.3888, 0.4778, 0.5813], ["Zr", 0.2001, 0.9227, 0.903], ["O", 0.4182, 0.3975, 0.8368], ["Al", 0.0981, 0.9437, 0.66], ["O", 0.3691, 0.2079, 0.6021], ["O", 0.8688, 0.8769, 0.4546], ["O", 0.179, 0.5016, 0.9532], ["Al", 0.7168, 0.6924, 0.5357], ["O", 0.2838, 0.0591, 0.8605], ["O", 0.4756, 0.556, 0.4909], ["O", 0.037, 0.4536, 0.5773], ["O", 0.2355, 0.74, 0.9198], ["O", 0.9686, 0.6261, 0.7777], ["Al", 0.4893, 0.5525, 0.7623], ["O", 0.0388, 0.8015, 0.69], ["Al", 0.0723, 0.2958, 0.91], ["O", 0.9472, 0.1951, 0.6355], ["O", 0.3874, 0.7039, 0.5755], ["O", 0.4433, 0.9775, 0.7884], ["O", 0.1708, 0.0903, 0.6418], ["O", 0.5981, 0.6374, 0.7317], ["O", 0.6121, 0.59, 0.5647], ["Al", 0.6337, 0.0129, 0.6868], ["Al", 0.8693, 0.0523, 0.627], ["Al", 0.0787, 0.9311, 0.7994], ["O", 0.8266, 0.5497, 0.841], ["Al", 0.5284, 0.1538, 0.6017], ["O", 0.7126, 0.7842, 0.6427], ["Al", 0.1087, 0.7222, 0.6195], ["O", 0.1993, 0.8536, 0.6231], ["O", 0.2729, 0.0228, 0.951], ["Al", 0.5608, 0.973, 0.5307], ["O", 0.593, 0.1223, 0.5519], ["O", 0.4341, 0.9317, 0.5648], ["O", 0.5479, 0.0494, 0.8718], ["O", 0.0304, 0.1804, 0.8676], ["O", 0.6925, 0.9976, 0.7831], ["Al", 0.1823, 0.1762, 0.8429], ["Al", 0.6321, 0.6725, 0.6771], ["Al", 0.4599, 0.5776, 0.5446], ["O", 0.1923, 0.549, 0.8132], ["O", 0.3631, 0.3796, 0.98], ["O", 0.1993, 0.5926, 0.6386], ["O", 0.8517, 0.1783, 0.7507], ["O", 0.7482, 0.2012, 0.4878], ["O", 0.6063, 0.486, 0.7943], ["Al", 0.8467, 0.5103, 0.6852], ["Al", 0.0418, 0.4943, 0.6336], ["O", 0.5911, 0.1279, 0.7228], ["O", 0.5699, 0.8743, 0.7069], ["O", 0.7273, 0.0425, 0.9542], ["Al", 0.8831, 0.7759, 0.6572], ["Al", 0.749, 0.1757, 0.5423], ["O", 0.1092, 0.7056, 0.5621], ["O", 0.0511, 0.2271, 0.9593], ["O", 0.376, 0.8789, 0.0051], ["O", 0.0234, 0.5522, 0.489], ["Al", 0.4222, 0.9823, 0.8474], ["O", 0.8393, 0.601, 0.5562], ["O", 0.1755, 0.8153, 0.7869], ["O", 0.8848, 0.4252, 0.6364], ["O", 0.2219, 0.2812, 0.8007], ["O", 0.3713, 0.3722, 0.4549], ["O", 0.1933, 0.6271, 0.7297], ["O", 0.8606, 0.8679, 0.9874], ["Zr", 0.2547, 0.8382, 0.5519], ["Al", 0.1192, 0.6305, 0.9265], ["Al", 0.9015, 0.036, 0.729], ["O", 0.808, 0.1672, 0.885], ["Zr", 0.9253, 0.0135, 0.8939], ["O", 0.5551, 0.0034, 0.4779], ["O", 0.7845, 0.5429, 0.9425], ["Al", 0.0772, 0.2034, 0.6707], ["O", 0.8261, 0.4356, 0.736], ["Zr", 0.732, 0.4609, 0.5965], ["O", 0.2123, 0.0231, 0.5492], ["Zr", 0.4042, 0.3794, 0.903], ["O", 0.1238, 0.084, 0.7926], ["O", 0.7457, 0.2817, 0.8146], ["O", 0.4146, 0.6919, 0.7809], ["O", 0.9356, 0.3785, 0.8941], ["O", 0.2457, 0.7775, 0.4928], ["Al", 0.2205, 0.1374, 0.5914], ["O", 0.0435, 0.0561, 0.7026], ["O", 0.0277, 0.5909, 0.8804], ["O", 0.8441, 0.6711, 0.705], ["O", 0.6968, 0.5328, 0.6569], ["O", 0.8795, 0.3723, 0.9905], ["Al", 0.1858, 0.1853, 0.7559], ["O", 0.7114, 0.7619, 0.7933], ["Al", 0.8819, 0.2813, 0.8501], ["O", 0.3214, 0.1592, 0.7298], ["O", 0.8128, 0.0691, 0.5765], ["O", 0.8145, 0.3149, 0.5653], ["Al", 0.2484, 0.6803, 0.7807], ["O", 0.5375, 0.218, 0.7923], ["Zr", 0.2208, 0.4623, 0.6992], ["O", 0.9528, 0.9138, 0.6301], ["Al", 0.9694, 0.3004, 0.5883], ["O", 0.563, 0.0215, 0.6347], ["Al", 0.4557, 0.1239, 0.7562], ["O", 0.9644, 0.6551, 0.6284], ["O", 0.0109, 0.6955, 0.9594], ["Al", 0.3618, 0.5946, 0.6243], ["O", 0.7159, 0.7061, 0.481], ["O", 0.5003, 0.7431, 0.9509], ["Al", 0.0232, 0.5379, 0.8235], ["Al", 0.1215, 0.1238, 0.5146], ["O", 0.3902, 0.8395, 0.8711], ["O", 0.4066, 0.554, 0.9036], ["Al", 0.9311, 0.3227, 0.7558], ["O", 0.2163, 0.2082, 0.4826], ["O", 0.5836, 0.3234, 0.8829], ["Al", 0.7969, 0.8972, 0.8075], ["O", 0.5783, 0.3134, 0.612], ["O", 0.3837, 0.8808, 0.4411], ["Zr", 0.7723, 0.5834, 0.7807], ["Zr", 0.6358, 0.1519, 0.9099], ["Al", 0.0266, 0.6672, 0.724], ["O", 0.4848, 0.6876, 0.6486], ["O", 0.7969, 0.0182, 0.6823], ["Al", 0.3986, 0.7152, 0.9086], ["O", 0.0811, 0.2863, 0.7266], ["O", 0.9276, 0.9284, 0.7731], ["O", 0.0139, 0.0419, 0.4871], ["O", 0.0446, 0.9544, 0.9358], ["Zr", 0.5411, 0.8318, 0.6083], ["Al", 0.6924, 0.1637, 0.7749], ["O", 0.8798, 0.3797, 0.4562], ["O", 0.0917, 0.2118, 0.5633], ["Al", 0.5819, 0.3454, 0.8253]]}, "structure_after_r2scan": {"lattice_angstrom": [[10.88, 0.0, 0.0], [0.0, 10.88, 0.0], [0.0, 0.0, 30.97]], "sites_fractional": [["Si", 0.9695, 0.98, 0.4403], ["Si", 0.2722, 0.2628, 0.4386], ["Si", 0.9819, 0.4821, 0.4436], ["Si", 0.2709, 0.779, 0.4396], ["Si", 0.4927, 0.9724, 0.4318], ["Si", 0.7796, 0.2677, 0.4427], ["Si", 0.4645, 0.4812, 0.4424], ["Si", 0.7737, 0.7644, 0.4372], ["Si", 0.1247, 0.3739, 0.3986], ["Si", 0.3824, 0.1262, 0.3949], ["Si", 0.1203, 0.8784, 0.3978], ["Si", 0.3673, 0.6237, 0.397], ["Si", 0.6256, 0.3783, 0.4024], ["Si", 0.8735, 0.1262, 0.3956], ["Si", 0.6321, 0.8646, 0.3913], ["Si", 0.8816, 0.6213, 0.3963], ["Si", 0.0019, 0.2499, 0.3522], ["Si", 0.2496, 0.0015, 0.3524], ["Si", 0.0025, 0.7494, 0.3519], ["Si", 0.2452, 0.4986, 0.3521], ["Si", 0.5062, 0.2547, 0.3526], ["Si", 0.7506, 0.0014, 0.3505], ["Si", 0.4971, 0.7437, 0.3509], ["Si", 0.7483, 0.4997, 0.3535], ["Si", 0.125, 0.125, 0.3074], ["Si", 0.375, 0.375, 0.3074], ["Si", 0.125, 0.625, 0.3074], ["Si", 0.375, 0.875, 0.3074], ["Si", 0.625, 0.125, 0.3074], ["Si", 0.875, 0.375, 0.3074], ["Si", 0.625, 0.625, 0.3074], ["Si", 0.875, 0.875, 0.3074], ["Si", 0.0, 0.0, 0.2635], ["Si", 0.25, 0.25, 0.2635], ["Si", 0.0, 0.5, 0.2635], ["Si", 0.25, 0.75, 0.2635], ["Si", 0.5, 0.0, 0.2635], ["Si", 0.75, 0.25, 0.2635], ["Si", 0.5, 0.5, 0.2635], ["Si", 0.75, 0.75, 0.2635], ["Si", 0.125, 0.375, 0.2196], ["Si", 0.375, 0.125, 0.2196], ["Si", 0.125, 0.875, 0.2196], ["Si", 0.375, 0.625, 0.2196], ["Si", 0.625, 0.375, 0.2196], ["Si", 0.875, 0.125, 0.2196], ["Si", 0.625, 0.875, 0.2196], ["Si", 0.875, 0.625, 0.2196], ["Si", 0.0, 0.25, 0.1756], ["Si", 0.25, 0.0, 0.1756], ["Si", 0.0, 0.75, 0.1756], ["Si", 0.25, 0.5, 0.1756], ["Si", 0.5, 0.25, 0.1756], ["Si", 0.75, 0.0, 0.1756], ["Si", 0.5, 0.75, 0.1756], ["Si", 0.75, 0.5, 0.1756], ["Si", 0.125, 0.125, 0.1317], ["Si", 0.375, 0.375, 0.1317], ["Si", 0.125, 0.625, 0.1317], ["Si", 0.375, 0.875, 0.1317], ["Si", 0.625, 0.125, 0.1317], ["Si", 0.875, 0.375, 0.1317], ["Si", 0.625, 0.625, 0.1317], ["Si", 0.875, 0.875, 0.1317], ["Si", 0.0006, 0.0007, 0.0876], ["Si", 0.2495, 0.2498, 0.0895], ["Si", 0.0003, 0.5018, 0.0884], ["Si", 0.2465, 0.7499, 0.0858], ["Si", 0.503, 0.0007, 0.0871], ["Si", 0.746, 0.2525, 0.085], ["Si", 0.5001, 0.5007, 0.0852], ["Si", 0.7482, 0.7492, 0.0873], ["Si", 0.1247, 0.3725, 0.0465], ["Si", 0.3762, 0.1321, 0.0452], ["Si", 0.1229, 0.8804, 0.0412], ["Si", 0.3691, 0.6208, 0.0405], ["Si", 0.6288, 0.3862, 0.0365], ["Si", 0.874, 0.1214, 0.0432], ["Si", 0.6252, 0.8733, 0.0418], ["Si", 0.8754, 0.6245, 0.0441], ["Si", 0.9854, 0.2664, 0.0034], ["Si", 0.2774, 0.9882, 0.0018], ["Si", 0.9759, 0.7678, 0.0011], ["Si", 0.2559, 0.4733, 0.9985], ["Si", 0.4724, 0.2764, 0.0005], ["Si", 0.7731, 0.9753, 0.999], ["Si", 0.4782, 0.7681, 0.9997], ["Si", 0.7906, 0.4878, 0.9922], ["O", 0.6499, 0.822, 0.5537], ["Al", 0.0091, 0.5703, 0.5436], ["Al", 0.2975, 0.4092, 0.8051], ["O", 0.3636, 0.4448, 0.7523], ["Al", 0.4264, 0.3433, 0.6163], ["O", 0.0324, 0.5058, 0.693], ["O", 0.2281, 0.2945, 0.8875], ["O", 0.8174, 0.8972, 0.8612], ["O", 0.9807, 0.3647, 0.8076], ["O", 0.143, 0.337, 0.6503], ["O", 0.0598, 0.9226, 0.8571], ["O", 0.3832, 0.4395, 0.6605], ["O", 0.5091, 0.2255, 0.9518], ["Zr", 0.5517, 0.825, 0.7682], ["Al", 0.8803, 0.5252, 0.8963], ["O", 0.395, 0.4621, 0.5804], ["Zr", 0.1958, 0.9197, 0.9056], ["O", 0.4233, 0.387, 0.8369], ["Al", 0.1054, 0.9302, 0.6597], ["O", 0.3749, 0.1916, 0.6016], ["O", 0.8682, 0.8738, 0.4534], ["O", 0.1838, 0.4978, 0.9524], ["Al", 0.7211, 0.6764, 0.5348], ["O", 0.2834, 0.0456, 0.8606], ["O", 0.4833, 0.5477, 0.4894], ["O", 0.0443, 0.439, 0.5769], ["O", 0.2416, 0.7369, 0.917], ["O", 0.9748, 0.6133, 0.7769], ["Al", 0.4949, 0.5415, 0.7621], ["O", 0.0638, 0.7784, 0.6852], ["Al", 0.0757, 0.2891, 0.9101], ["O", 0.9532, 0.1793, 0.6354], ["O", 0.3911, 0.6884, 0.5742], ["O", 0.4459, 0.9727, 0.7879], ["O", 0.1767, 0.0768, 0.6417], ["O", 0.6048, 0.6217, 0.7304], ["O", 0.6171, 0.5727, 0.5637], ["Al", 0.6354, 0.0013, 0.6872], ["Al", 0.8731, 0.0377, 0.627], ["Al", 0.0802, 0.9194, 0.8012], ["O", 0.8332, 0.5426, 0.8404], ["Al", 0.5348, 0.1383, 0.6012], ["O", 0.7139, 0.7676, 0.6429], ["Al", 0.1121, 0.7123, 0.6237], ["O", 0.2057, 0.8436, 0.6215], ["O", 0.2686, 0.0272, 0.9511], ["Al", 0.566, 0.9581, 0.5301], ["O", 0.6013, 0.1059, 0.5519], ["O", 0.4391, 0.9175, 0.5645], ["O", 0.5453, 0.0491, 0.8716], ["O", 0.0326, 0.1728, 0.8678], ["O", 0.6955, 0.989, 0.7824], ["Al", 0.1846, 0.1665, 0.8439], ["Al", 0.6318, 0.6541, 0.6756], ["Al", 0.4642, 0.5624, 0.5431], ["O", 0.1971, 0.5367, 0.813], ["O", 0.3669, 0.3766, 0.9797], ["O", 0.2051, 0.5786, 0.6386], ["O", 0.854, 0.1671, 0.7497], ["O", 0.7484, 0.1973, 0.4875], ["O", 0.6121, 0.4782, 0.7948], ["Al", 0.8558, 0.4985, 0.6843], ["Al", 0.0492, 0.4798, 0.633], ["O", 0.5934, 0.1192, 0.7219], ["O", 0.5709, 0.8644, 0.7083], ["O", 0.7428, 0.0334, 0.9507], ["Al", 0.8824, 0.7588, 0.6549], ["Al", 0.7562, 0.1611, 0.5411], ["O", 0.1114, 0.693, 0.5645], ["O", 0.0517, 0.2224, 0.9591], ["O", 0.3748, 0.8756, 0.9996], ["O", 0.0268, 0.5436, 0.4889], ["Al", 0.4244, 0.973, 0.8473], ["O", 0.8432, 0.5844, 0.5559], ["O", 0.174, 0.8024, 0.7861], ["O", 0.8927, 0.4091, 0.6361], ["O", 0.2256, 0.2694, 0.801], ["O", 0.3711, 0.368, 0.4543], ["O", 0.1999, 0.6121, 0.7302], ["O", 0.8643, 0.8612, 0.9869], ["Zr", 0.2542, 0.8219, 0.5513], ["Al", 0.1253, 0.6271, 0.9259], ["Al", 0.9039, 0.0242, 0.7287], ["O", 0.8082, 0.162, 0.8833], ["Zr", 0.9179, 0.0069, 0.8959], ["O", 0.5608, 0.992, 0.4777], ["O", 0.7879, 0.5384, 0.942], ["Al", 0.0824, 0.1885, 0.6709], ["O", 0.8316, 0.4261, 0.7352], ["Zr", 0.7397, 0.4468, 0.5953], ["O", 0.217, 0.0089, 0.548], ["Zr", 0.4094, 0.3724, 0.904], ["O", 0.1262, 0.0715, 0.7933], ["O", 0.7512, 0.2742, 0.8134], ["O", 0.418, 0.6808, 0.7791], ["O", 0.9406, 0.373, 0.893], ["O", 0.2424, 0.7625, 0.4921], ["Al", 0.226, 0.1209, 0.5907], ["O", 0.0462, 0.0392, 0.7021], ["O", 0.0332, 0.585, 0.8799], ["O", 0.8582, 0.6619, 0.7042], ["O", 0.7066, 0.5198, 0.656], ["O", 0.8823, 0.3687, 0.9889], ["Al", 0.1874, 0.1732, 0.7568], ["O", 0.7159, 0.7526, 0.7915], ["Al", 0.8864, 0.274, 0.8499], ["O", 0.3224, 0.1514, 0.7295], ["O", 0.821, 0.0547, 0.5758], ["O", 0.822, 0.2998, 0.5655], ["Al", 0.2521, 0.6692, 0.7812], ["O", 0.5421, 0.2122, 0.7912], ["Zr", 0.2283, 0.4498, 0.6989], ["O", 0.9551, 0.898, 0.6315], ["Al", 0.9761, 0.2856, 0.5886], ["O", 0.5677, 0.0066, 0.6346], ["Al", 0.4585, 0.118, 0.7556], ["O", 0.9668, 0.6383, 0.6279], ["O", 0.0187, 0.6964, 0.9582], ["Al", 0.3658, 0.5788, 0.6225], ["O", 0.721, 0.6993, 0.4807], ["O", 0.5045, 0.7369, 0.9498], ["Al", 0.0271, 0.5279, 0.8237], ["Al", 0.1269, 0.1121, 0.5135], ["O", 0.4099, 0.8236, 0.8661], ["O", 0.4101, 0.5466, 0.9025], ["Al", 0.9329, 0.3112, 0.7559], ["O", 0.22, 0.1994, 0.482], ["O", 0.5903, 0.3179, 0.8828], ["Al", 0.7988, 0.8881, 0.8069], ["O", 0.5837, 0.2977, 0.6116], ["O", 0.3795, 0.8808, 0.444], ["Zr", 0.7778, 0.5739, 0.7801], ["Zr", 0.6376, 0.1464, 0.9104], ["Al", 0.0349, 0.6537, 0.7232], ["O", 0.4872, 0.6716, 0.6475], ["O", 0.7987, 0.0064, 0.6822], ["Al", 0.4056, 0.7089, 0.9068], ["O", 0.0813, 0.2699, 0.7268], ["O", 0.9306, 0.9173, 0.7729], ["O", 0.0146, 0.0362, 0.4863], ["O", 0.0431, 0.9555, 0.9369], ["Zr", 0.5421, 0.8181, 0.6075], ["Al", 0.6953, 0.1551, 0.7745], ["O", 0.8801, 0.3752, 0.456], ["O", 0.0977, 0.1971, 0.5634], ["Al", 0.5867, 0.3373, 0.8254]]}, "definitions": "The barrier for holes is the channel's valence edge less the insulator's, and that for electrons is the insulator's conduction edge less the channel's. By our own rule, the glass's valence edge passes over one filled level for every 20 anions, which in oxides usually puts it 0.2 to 0.7 eV under the highest, and with nitrogen can put it further. Its conduction edge passes over up to as many empty levels that are spread over fewer than ten atoms.", "run_times": ["r²SCAN and HSE06 on the channel's crystal in our DFT code (8 atoms): 26 s on 16 vCPUs (Intel Xeon).", "melt, quench and vibrations of the glass with PET-MAD, 6 runs (117 atoms): 1,742 to 2,036 s each on 4 vCPUs (AMD EPYC).", "r²SCAN relaxation of the glass in our DFT code, 6 runs (117 atoms): 76 to 155 s each on 16 vCPUs (AMD EPYC).", "levels of the glass in our DFT code, once with HSE06 and twice with dielectric-dependent PBE0, 6 runs (117 atoms): 183 to 351 s each on 16 vCPUs (AMD EPYC, Intel Xeon).", "melt and quench of the insulator on the channel with PET-MAD, 10 runs (234 atoms): 627 to 1,438 s each on 16 vCPUs (AMD EPYC, Intel Xeon).", "r²SCAN relaxation of the stack in our DFT code, 10 runs (234 atoms): 113 to 273 s each on 16 vCPUs (AMD EPYC, Intel Xeon)."]}